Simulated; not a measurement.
{"formula": "Pd6GaSn", "space_group": "P4/mmm", "property": "orbital make-up of the electronic states", "method": {"name": "r²SCAN, with Löwdin's projections of the states", "program": "our DFT code", "known_error": "In our tests on 61 crystals, our DFT code and VASP agreed within 0.05 eV on a centre and 1 point on a share nine times in ten, but another choice of orbitals often changes a share by 10 to 60% of itself, and typically moves a centre by 0.1 eV, or by 0.3 for an early metal's d and 0.7 for a metal's p."}, "notes": ["Our DFT code projects the states on free atoms' orbitals, made orthogonal by Löwdin's method, and our own script averages over energy, so counts and shares are approximate.", "A shell's centre is the mean energy of the middle 80% of its filled states, over all its element's atoms, and its marks are the means around their 10% and 90% points. Its count includes its share of the bonds, so a formally empty shell has one too.", "Energies are from the Fermi level, and states are counted down to −12 eV, or −17 for Ga 4s, Ga 4p, Sn 5s and Sn 5p. A shell may have gaps between its marks, so its centre is a mean and needn't be a level. Weight in a distant band can pull a mark far out, and the centre too.", "Densities of states are of both spins, and are converged to about 5%, except beside narrow peaks and in dips. Those at the Fermi level are averaged over about 0.1 eV, so beside a steep edge they take in its tail.", "The rest of the states lies in shells that aren't named, such as most elements' outer s, or in no orbital, as between the atoms. Most metals' empty p shells aren't projected on, so their neighbours' counts and shares take in part of that weight.", "These states are calculated without spin–orbit coupling, which would split Sn 5p."], "structure": {"cell": {"a": 3.966, "c": 7.805}, "sites": [["Pd", "1a", 0, 0, 0], ["Pd", "1b", 0, 0, 0.5], ["Pd", "4i", 0, 0.5, 0.2415], ["Ga", "1c", 0.5, 0.5, 0], ["Sn", "1d", 0.5, 0.5, 0.5]], "relaxed_in": "r²SCAN", "starting_structure": "a calculated one from the Alexandria database"}, "values": {"filled_shells": {"Pd 4d": {"electrons_per_atom": 9.3, "centre_eV": -2.65, "lower_mark_eV": -4.6, "upper_mark_eV": -0.8}, "Ga 4s": {"electrons_per_atom": 1.2, "centre_eV": -6.3, "lower_mark_eV": -8.1, "upper_mark_eV": -0.6}, "Ga 4p": {"electrons_per_atom": 1.9, "centre_eV": -3.78, "lower_mark_eV": -5.7, "upper_mark_eV": -1.3}, "Sn 5s": {"electrons_per_atom": 1.4, "centre_eV": -7.55, "lower_mark_eV": -9.5, "upper_mark_eV": -0.7}, "Sn 5p": {"electrons_per_atom": 2.4, "centre_eV": -4.19, "lower_mark_eV": -5.8, "upper_mark_eV": -1.4}}, "states_at_the_fermi_level_per_eV_per_atom": 0.71, "mean_states_per_eV_per_atom_in_ranges_from_the_fermi_level": {"−1.5 to 0 eV": 1.25, "−0.3 to 0 eV": 1.0, "0 to 0.3 eV": 0.41, "0 to 1.5 eV": 0.27}, "shares_at_the_fermi_level_percent": {"Pd 4d": 76, "Sn 5p": 4, "Ga 4s": 3, "Ga 4p": 3, "Sn 5s": 3, "the rest": 10}, "states_at_the_fermi_level_per_eV_per_atom_of_its_element": {"Pd 4d": 0.72, "Ga 4s": 0.19, "Ga 4p": 0.19, "Sn 5s": 0.18, "Sn 5p": 0.23}}, "ground_state": {"method": "r²SCAN", "program": "our DFT code", "energy_above_hull_meV_per_atom": 37, "magnetic_order": "none"}, "notes_on_the_results": {"notes": ["Within 1.5 eV of the Fermi level the density of states, per eV and atom and averaged over about 0.1 eV, is highest (1.95) at the lower end of that range. Within 1.5 eV of the Fermi level it is lowest (0.060) at +0.55 eV."]}, "run_times": {"this_property": ["Our DFT code, r²SCAN single point with density of states (8 atoms, 405 k-points, 2,601-point k-mesh for the density of states): 12 s on 16 vCPUs (AMD EPYC)."]}}